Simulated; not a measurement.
{"formula": "WFe4Ir", "space_group": "F-43m", "property": "Mössbauer parameters", "of": {"nucleus": "193Ir"}, "method": {"name": "r²SCAN", "program": "dft", "known_error": "In our tests its isomer shifts missed 7 measured ones by 0.12 mm/s on average, of a range of 2.5, but none was in an alloy."}, "notes": ["The parameters are for atoms at rest. They are calculated with harder PAW data than usual. Velocities are for the γ ray of 73 keV.", "The hyperfine field rests on the calculated magnetic order, leaves out its orbital and dipolar parts, which can be as large, and isn't given as a value. It has hardly been tested at this nucleus, and may be several times off.", "The isomer shift is against Ir metal, from the density at the nucleus by a straight line that is fitted to the measured shifts of 7 sites. So few sites make the known error itself unsure, and five of them are complex ions, which we calculated in salts of our own choice.", "The values leave out spin–orbit coupling.", "The remaining notes are on the crystal's structure and ground state.", "r²SCAN puts the magnetic metals Cr, Fe and Co too low in energy beside many of their compounds, so one that has been made can seem unstable, most of all where that element is among its competing phases.", "The magnetic orders were compared without spin–orbit coupling, which is strong on W, and can change which is lowest.", "r²SCAN can give a metal moments that are too large, or that the real one lacks, and can choose the wrong order."], "values": {"sites": {"Ir": {"isomer_shift_mm_per_s": 0.2, "quadrupole_splitting_mm_per_s": 0, "contact_hyperfine_field_T": null}}}, "structure": {"cell": {"a": 6.686}, "sites": [["W", "4a", 0, 0, 0], ["Fe", "16e", 0.6256, 0.6256, 0.6256], ["Ir", "4c", 0.25, 0.25, 0.25]], "relaxed_in": "r²SCAN", "starting_structure": "a calculated one from the Alexandria database"}, "ground_state": {"method": "r²SCAN", "program": "dft", "energy_above_hull_meV_per_atom": 149, "magnetic_order": "ferrimagnetic"}, "notes_on_the_results": {"notes": ["At Ir the calculation gives a contact hyperfine field of −33.8 T, counted as positive along the crystal's net spin moment.", "By Löwdin's projections, Ir's d orbitals hold 8.01 electrons. These counts move charge from anions to cations, so they compare only between sites with like neighbours, and to about 0.03 electron."]}, "run_times": {"this_property": ["r²SCAN single point with electric field gradients, 2 runs (6 atoms, spin-polarised, 800 eV cutoff): 3.0 min (14×14×14 k-mesh) and 4.2 min (17×17×17 k-mesh) on 4 vCPUs (AMD EPYC).", "r²SCAN single point (6 atoms, 11×11×11 k-mesh, spin-polarised): 42 s on 4 vCPUs (AMD EPYC).", "Together these used 32 vCPU-minutes."]}}